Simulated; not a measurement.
{"step": "cyclo[CH(O)CHCHCHCH]* → (Cp)* + O*", "abbreviations": {"Cp": "cyclopentadienyl, C5H5"}, "face": "Ru(0001)", "about": "Part of a network of reactions for the thermal atomic layer deposition of Ru on itself. The slab was cut from the crystal at rev-vdW-DF2's lattice (a = 2.711, c = 4.276 Å), and is 6.4 Å thick, with its lowest 50% of atoms held. In rev-vdW-DF2's tests of this slab with Cl, CO and an adatom, a finer k-mesh than the energies' moved an energy of adsorption by up to 0.01 eV (0.5%), a wider cell (where the site was the same) by 0.01 eV (0.6%), and more held layers by 0.07 eV (3.3%), where the percentages are of those energies' mean size.", "method": "Plane-wave PAW DFT in our DFT code. rev-vdW-DF2 made the structures and vibrations, from starts that learned potentials proposed, and r²SCAN+rVV10, optB88-vdW and RPBE are single points on those structures. optB88-vdW is close kin to rev-vdW-DF2, so their agreement shows little, and RPBE has no dispersion, so it binds large fragments too weakly. A star marks what is adsorbed. Each fragment is alone in its cell on a clean face, where a film that grows is crowded and rough. Energies are electronic, with no zero-point energy unless they say so. The slab is Ru64, with its lowest 32 atoms held, in a cell of 1.02 nm² by 22.5 Å, with a dipole correction. Its k-mesh is 2×2 shifted for structures and 3×3 shifted for energies, which are extrapolated from a Gaussian smearing of 0.2 eV. Each energy had a search for lower electronic states. rev-vdW-DF2's also tested for a magnet, and the other methods have spin only where it found one. Wavenumbers are with the slab held still, so by the reduced mass the stretch of a bond to one of its atoms is too low, by up to about half where that atom is much the lighter. Reactants and products are each at their lowest found, and apart, from runs that aren't among those timed here. Atoms count as bonded within 1.22 times the sum of their covalent radii plus 0.1 Å, and hollows of different stacking aren't told apart.", "search": "The learned potential PET-MAD began 18 scans and 40 guesses with the bonds half made, and refined the lowest, which it also tried at 24 other places. Another learned potential climbed from 32 copies of the lowest tops. DFT tried 2 of the lowest paths, and a lower one may exist. Moves between sites and conformers are taken to be faster than the step. One calculator jumped between all these structures, which is the likely cause of any warning on its trajectory's energy.", "known_errors": ["Against 15 barriers of small molecules on Ru, Rh, Ir and NiAl, derived from measurements (three are those of functionals that match molecular beams, one of them RPBE), the mean absolute error was 0.41 eV (46% of the mean size) in rev-vdW-DF2, 0.50 (55%) in r²SCAN+rVV10, 0.35 (39%) in optB88-vdW and 0.16 (18%) in RPBE. On average rev-vdW-DF2 put the 7 from the gas 0.56 eV (77%) too low, the 5 splittings on the surface 0.29 eV (31%) too low and the 3 recombinations 0.28 eV (22%) too high. In rev-vdW-DF2, 29 differences between them of over 0.2 eV (0.87 on average) were 58% off, and 86% had the right sign. So rev-vdW-DF2 missed our pass mark (0.2 eV and 25%, with differences under 50% off and 85% right in sign). RPBE met it. Trends between faces are barely tested. No measured case had a halogen, a precursor or a large ligand, or was on Mo or a silicide.", "A random 162 steps were searched again on PET-MAD alone, about three times as hard and from another seed. In rev-vdW-DF2 its top was over 0.1 eV lower (about 14% of a typical barrier) in 24, and that much higher in 11. Only 10 of the lower ones were converged saddles that lead to the products, and those were at most 0.5 eV lower.", "As a test of the program alone, VASP made r²SCAN+rVV10 single points on the same structures for 1099 steps of smaller fragments without spin. Its barriers differed from our DFT code's by a mean 0.004 eV (0.6% of their mean size), and by at most 0.03."], "outcome": "The top is a saddle that was converged on DFT's forces, with a negative curvature along its mode. DFT relaxations from its two sides gave the structures before and after it. Those could stop at 0.05 eV/Å, so either may be a shelf and no true minimum.", "top_above_the_reactants_eV": {"rev-vdW-DF2": 0.23, "r²SCAN+rVV10": 0.25, "optB88-vdW": 0.22, "RPBE": 0.38, "range": "0.16 eV, 59% of their mean size (0.03 eV without RPBE)"}, "reaction_energy_eV": {"rev-vdW-DF2": -1.49, "r²SCAN+rVV10": -1.61, "optB88-vdW": -1.48, "RPBE": -1.37, "range": "0.24 eV, 16% of their mean size (0.13 eV without RPBE)", "signs": "agree"}, "rates": {"about": "By transition-state theory, at kT/h over the highest in free energy of the top and the two sides, with no tunnelling, diffusion or count of equivalent paths. Where two fragments meet, a constant is per site, and is to be multiplied by both coverages. The adsorbate's atoms vibrate harmonically on a rigid slab, with imaginary modes and those under 50 cm⁻¹ raised to that, which understates the entropy of what is loosely bound.", "°C": [200, 300, 400], "forward": {"rev-vdW-DF2_zero_point_change_to_the_top_eV": -0.05, "rev-vdW-DF2_prefactor_over_the_top_at_300_°C_per_s": "4.4e+12", "log10_rate_constant_per_s": {"rev-vdW-DF2": [10.7, 11.1, 11.4], "r²SCAN+rVV10": [10.5, 10.9, 11.2], "optB88-vdW": [10.8, 11.2, 11.4], "RPBE": [9.1, 9.8, 10.3], "range": [1.7, 1.4, 1.1], "range_without_RPBE": [0.3, 0.3, 0.2]}}, "backward": {"rev-vdW-DF2_zero_point_change_to_the_top_eV": -0.01, "rev-vdW-DF2_prefactor_over_the_top_at_300_°C_per_s": "1.3e+12", "log10_rate_constant_per_s": {"rev-vdW-DF2": [-6.1, -2.9, -0.7], "r²SCAN+rVV10": [-7.6, -4.1, -1.7], "optB88-vdW": [-5.9, -2.8, -0.6], "RPBE": [-6.4, -3.2, -0.9], "range": [1.7, 1.3, 1.1], "range_without_RPBE": [1.7, 1.3, 1.1]}}}, "in_rev-vdW-DF2": {"apart": {"cyclo[CH(O)CHCHCHCH]*": "O to 1 Ru; C to 1 Ru (×3); C to 2 Ru", "(Cp)*": "C to 1 Ru (×5)", "O*": "O to 3 Ru"}, "along_the_path": {"before": {"eV_against_the_top_on_the_structures_mesh": -0.2, "parting_O1–C2_Å": 1.47, "bonded": "O to 2 Ru; C to 1 Ru (×4)"}, "top": {"eV_against_the_top_on_the_structures_mesh": 0.0, "parting_O1–C2_Å": 1.78, "bonded": "O to 3 Ru; C to 1 Ru (×4)"}, "after": {"eV_against_the_top_on_the_structures_mesh": -1.4, "parting_O1–C2_Å": 2.66, "bonded": "O to 3 Ru; C to 1 Ru (×5)"}}, "at_the_top": {"bonds_to_the_slab_Å": {"O1–Ru(s)": [2.01, 2.11, 2.17], "C4–Ru(s)": [2.22], "C6–Ru(s)": [2.33], "C8–Ru(s)": [2.14], "C10–Ru(s)": [2.22]}, "own_bonds_Å": {"C2–C4": 1.48, "C4–C6": 1.45, "C6–C8": 1.47, "C2–C10": 1.48, "C8–C10": 1.49}, "bader_charge_e": -0.96, "bader_charges_e": {"O1": -0.87, "C2": 0.16, "C4": -0.13, "C6": -0.13, "C8": -0.12, "C10": -0.13}, "work_function_eV": {"clean": 5.3, "with_it": 4.39}, "d_band_centre_of_the_bonded_atoms_when_clean_eV": -1.46, "largest_move_of_a_slab_atom_Å": 0.15, "wavenumbers_cm-1": "451i 106 138 186 280 343 363 383 433 569 591 713 729 764 784 858 883 913 918 948 1016 1025 1078 1216 1225 1250 1314 1318 3017 3018 3030 3055 3090", "structure_Å": "O1 0.00 0.00 1.38; C2 0.70 1.15 2.55; H3 0.40 0.55 3.41; C4 2.14 1.35 2.27; H5 2.89 0.70 2.73; C6 2.36 2.77 2.10; H7 3.28 3.27 2.42; C8 1.07 3.47 2.09; H9 0.95 4.41 2.64; C10 0.03 2.42 2.20; H11 -0.93 2.65 2.68; Ru(s) -1.54 -0.76 0.05; Ru(s) -0.21 1.68 0.12; Ru(s) 1.25 -0.79 0.01; Ru(s) 2.56 1.59 0.10; Ru(s) 1.17 3.97 0.01"}}, "run_times": ["a search for a fragment's poses with the learned potential PET-MAD (75 atoms): 226 s on 16 vCPUs (AMD EPYC).", "a search for a step's saddles with the learned potential PET-MAD (75 atoms): 582 s on 16 vCPUs (AMD EPYC).", "rev-vdW-DF2 search for a saddle and its ends in our DFT code, with the learned potential PET-MAD choosing the steps (75 atoms): 416 s on 16 vCPUs (AMD EPYC).", "rev-vdW-DF2 relaxation of a slab in our DFT code (64 atoms): 29 s on 16 vCPUs (AMD EPYC).", "rev-vdW-DF2 single point on a slab in our DFT code, with a search for lower electronic states, 3 runs (64 to 75 atoms): 16 to 310 s each on 16 vCPUs (AMD EPYC).", "r²SCAN+rVV10 single point on a slab in our DFT code, with a search for lower electronic states, 2 runs (64 to 75 atoms): 130 to 211 s each on 16 vCPUs (AMD EPYC).", "optB88-vdW single point on a slab in our DFT code, with a search for lower electronic states, 2 runs (64 to 75 atoms): 32 to 35 s each on 16 vCPUs (AMD EPYC).", "RPBE single point on a slab in our DFT code, with a search for lower electronic states, 2 runs (64 to 75 atoms): 24 to 29 s each on 16 vCPUs (AMD EPYC).", "searches for saddles and their ends with a learned potential, and not DFT (75 atoms): 17 s on one shared H100.", "rev-vdW-DF2 force constants of an adsorbate by finite differences in our DFT code, 2 runs (75 atoms): 342 to 362 s each on 16 vCPUs (AMD EPYC)."]}